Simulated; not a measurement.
{"film": "amorphous In–Ga–Zn oxide (In:Ga:Zn = 2:3:1)", "defect": "one added H", "method": "Plane-wave PAW DFT in VASP 6.6.1, with the potentials In_d, Ga_d_GW, Zn, O and H, at 450 eV, in a periodic amorphous cell of about 72 metal atoms, made self-consistent at the one k-point (¼, ¼, ¼). Each run begins with a rough one in PBEsol, which in a charged cell gives a BRMIX warning, as it starts from neutral atoms. Every run is a single point at a structure that r²SCAN relaxed in our DFT code, in a cell that a learned potential had quenched. A defect's structure is a minimum from a search about one site. It needn't be the lowest there, nor its charge the stable one. The cell has one defect for about 100 O, and a uniform background cancels any charge. Its O are matched to the perfect film's by the least movement, which also names any vacant site, and a distance from the defect is from the nearest of that site and its H. r²SCAN and LAK are meta-GGAs, and HSE06 is a screened hybrid. A quadrupole coupling, as NMR sees it, is C_Q = eQV_zz/h, where V_zz is the largest principal value in size of the electric field gradient at the nucleus, with the atoms at rest and no spin. η is that tensor's asymmetry, from 0 to 1, and near 1 the sign of C_Q means little. Q is 2.85783 for ²H, −25.58 for ¹⁷O, 772 for ¹¹⁵In, 107 for ⁷¹Ga and 122 for ⁶⁷Zn, in mb (Pyykkö, Mol. Phys. 116, 1328, 2018), the last good to 8%. The cores are frozen, so their polarisation is left out. The atoms described are any H, any hydroxyl's O, the nearest metal to any H on metal and, where electrons are trapped, the nearby metal or pair of metals whose spheres gain most s electrons in r²SCAN. Beside an H, those must also match the metals that hold the electrons in our DFT code. If that leaves no O or no metal, the most changed one is added, which is that within 4 Å whose 1s level the defect moves most, up or down. In, Ga and Zn count as bonded to O within 2.65, 2.35 and 2.5 Å, and to H within 2.45, 2.2 and 2.25, and H to O within 1.3.", "film's_making": "The film is modelled by 8 cubic, periodic and stoichiometric cells of 174 atoms, with no surface and no hydrogen of their own. A learned potential cooled each from a melt, at 10 K/ps from 1,900 to 700 K, at no pressure. r²SCAN relaxed the cells to zero pressure, though a cube keeps a shear stress of about 1 GPa, and aged them: it put a vacancy (neutral, and +2) or a proton at each O, or a hydride beside each metal atom, relaxed, undid that and relaxed again, and kept any form that was over 0.04 eV lower with no O–O or metal–metal bond. A wider search can still find lower ones. A sputtered or ALD film isn't made so, and its structure may differ.", "known_errors": "Against PySCF's r²SCAN with all electrons in 11 small molecules, the gradients at In, Ga and Zn were on average 10 to 12% too small with the usual potentials, and 2 to 4% with semicore ones, which free the next s and p shells. With either they were about 4% too small at O, and 3% too large at H. In four cells of amorphous InGaZnO₄, semicore potentials raised In's by 10%, Ga's by 9% and Zn's by 4%. No value here is corrected for that. In five defects' cells with the usual potentials, a cutoff of 600 eV or four k-points moved an element's in r²SCAN by under 1% on average. No larger cell was tried, and no second code has repeated a film.", "lab_check": "Against seven measured couplings of Zn, Ga and O in crystalline oxides and hydroxides, r²SCAN's median miss was 20%, which misses our bar of 15%, LAK's 20% and HSE06's 18%. r²SCAN's were 20 to 26% too small at three Ga, 43% at the one Zn, and up to 17% too large at three O. With semicore potentials, which we tried afterwards, its median miss was 18%. We found none at In or H, or in a film.", "series": "Quadrupole couplings: added H atoms in amorphous In–Ga–Zn oxide (In:Ga:Zn = 2:3:1)", "cell": {"name": "cell 1, site 167", "atoms_with_no_defect": "In24 Ga36 Zn12 O102", "side_Å": 13.03, "film's_density_g/cm³": 5.81}, "charge": "−1", "hydrogen_is": "a hydroxyl", "atoms_within_4_Å_of_the_defect_or_described_below,_by_their_numbers_in_this_cell,_xyz_in_Å": "H 174: 0.00 0.00 0.00; O 120: -0.08 0.29 0.95; O 122: -0.38 -0.89 -1.45; Zn 62: -0.74 2.23 0.88; Ga 50: -1.42 -2.05 -0.35; Ga 46: 1.39 -0.47 2.09; O 100: 2.57 0.11 0.60; Ga 55: -1.72 -0.28 2.21; O 156: 1.13 2.88 0.22; Ga 56: 0.54 -3.06 0.59; O 85: -2.57 1.27 1.36; Ga 51: -0.24 -0.49 -3.21; O 129: -2.47 -1.70 1.29; O 159: -0.19 -0.68 3.23; Ga 54: 2.69 1.94 0.49; O 101: -1.37 2.98 -0.84; O 164: -2.89 0.59 -1.78; O 167: 1.67 -2.32 1.94; Ga 44: -1.80 1.97 -2.35; O 115: -0.32 1.41 -3.27; Ga 39: -3.70 1.14 -0.16; O 150: 2.44 1.08 -2.85; O 93: -3.17 -2.01 -1.17", "about_this_form": ["Its H is bonded as at charge +1, and metals nearby trap the two further electrons. Except in Ga-rich films with no In, such forms nearly always lie over their site's form at +1 in HSE06, even with the Fermi level at the conduction edge."], "nuclei": [{"nucleus": "²H of atom 174", "is": "a hydroxyl's H", "neighbours_(and_how_many_O_each_metal_has)": "nearest O at 1.000 and 1.75 Å; its O has Ga at 2.01 Å (5 O), Zn at 2.05 Å (5 O), Ga at 2.14 Å (5 O)", "C_Q_MHz": {"r²SCAN": 0.194, "LAK": 0.192, "HSE06": 0.194}, "η": {"r²SCAN": 0.02, "LAK": 0.02, "HSE06": 0.03}}, {"nucleus": "¹⁷O of atom 120", "is": "a hydroxyl's O", "neighbours_(and_how_many_O_each_metal_has)": "Ga at 2.01 Å (5 O), Zn at 2.05 Å (5 O), Ga at 2.14 Å (5 O); H at 1.000 Å", "from_the_defect_Å": 1.0, "in_the_perfect_film": "Ga at 1.84 Å (5 O), Ga at 1.86 Å (5 O), Zn at 1.94 Å (5 O)", "moved_from_there_Å": 0.84, "in_the_perfect_film_in_r²SCAN": {"C_Q_MHz": 4.69, "η": 0.53}, "C_Q_MHz": {"r²SCAN": -4.79, "LAK": -5.05, "HSE06": -4.79}, "η": {"r²SCAN": 0.65, "LAK": 0.58, "HSE06": 0.67}}, {"nucleus": "⁷¹Ga of atom 56", "is": "a metal with a share of the trapped electrons", "neighbours": "O at 1.86, 1.91 and 1.92 Å; nearest metal Ga at 2.40 Å", "from_the_defect_Å": 3.16, "in_the_perfect_film": "O at 1.88, 1.89, 1.94, 1.95 and 2.08 Å; nearest metal Ga at 2.94 Å", "moved_from_there_Å": 0.61, "s_electrons_gained_in_r²SCAN": 0.16, "in_the_perfect_film_in_r²SCAN": {"C_Q_MHz": 16.2, "η": 0.45}, "C_Q_MHz": {"r²SCAN": -26.0, "LAK": -27.6, "HSE06": -27.6}, "η": {"r²SCAN": 0.18, "LAK": 0.16, "HSE06": 0.17}}, {"nucleus": "⁷¹Ga of atom 50", "is": "a metal with a share of the trapped electrons", "neighbours": "O at 1.90, 1.93 and 1.98 Å; nearest metal Ga at 2.40 Å", "from_the_defect_Å": 2.52, "in_the_perfect_film": "O at 1.78, 1.80, 1.90 and 1.92 Å; nearest metal Ga at 2.94 Å", "moved_from_there_Å": 0.89, "s_electrons_gained_in_r²SCAN": 0.09, "in_the_perfect_film_in_r²SCAN": {"C_Q_MHz": 22.4, "η": 0.77}, "C_Q_MHz": {"r²SCAN": 38.4, "LAK": 39.2, "HSE06": 39.2}, "η": {"r²SCAN": 0.43, "LAK": 0.48, "HSE06": 0.46}}], "other_atoms_within_4_Å": {"columns": "the atom (and its neighbours), its distance from the defect in Å, C_Q in MHz in the perfect film in r²SCAN, the same here in r²SCAN, LAK and HSE06, and η here in r²SCAN", "rows": ["O 122 (Ga2) 1.75 -5.10 -6.07 -5.74 -6.28 0.66", "Zn 62 (5 O) 2.51 -14.9 5.1 5.3 5.3 0.83", "Ga 46 (5 O) 2.56 -17.0 -7.7 -7.6 -7.7 0.50", "O 100 (InGa2) 2.64 5.00 6.01 5.62 6.21 0.24", "Ga 55 (5 O) 2.81 -21.2 -12.3 -12.4 -12.7 0.53", "O 156 (In2GaZn) 3.10 -2.92 -3.31 -3.08 -3.47 0.13", "O 85 (InGa2Zn) 3.17 2.74 -3.68 -3.57 -3.76 0.38", "Ga 51 (4 O) 3.25 -13.9 -17.6 -17.9 -18.8 0.53", "O 129 (InGa2, was Ga3) 3.26 5.14 4.99 4.70 5.19 0.31", "O 159 (InGa2, was InGa3) 3.30 -2.59 5.13 4.79 5.34 0.20", "Ga 54 (4 O) 3.35 19.0 15.2 15.2 15.8 0.34", "O 101 (In2GaZn) 3.38 -2.79 -2.40 -2.34 -2.44 0.71", "O 164 (Ga3) 3.44 5.80 6.28 5.93 6.46 0.13", "O 167 (Ga2Zn, was InGa2Zn) 3.46 3.57 4.56 4.26 4.73 0.07", "Ga 44 (4 O) 3.56 -7.5 6.4 6.4 6.7 0.60", "O 115 (Ga3) 3.58 5.43 5.40 5.02 5.61 0.35", "Ga 39 (4 O) 3.88 -17.7 -17.7 -17.7 -18.3 0.19", "O 150 (InGaZn) 3.90 -5.31 -5.26 -5.01 -5.39 0.56", "O 93 (Ga3) 3.93 6.63 6.22 5.98 6.36 0.37"]}, "run_times": ["r²SCAN ground state, with core levels and field gradients, in VASP, 2 runs (174 to 175 atoms): 530 to 950 s each on 16 vCPUs (AMD EPYC).", "LAK ground state, with core levels and field gradients, in VASP (175 atoms): 1,156 s on 16 vCPUs (AMD EPYC).", "HSE06 ground state, with core levels and field gradients, in VASP (175 atoms): 2,891 s on 16 vCPUs (Intel Xeon)."]}